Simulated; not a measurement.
{"formula": "Sn2GeSi", "space_group": "I-42d", "property": "phonon spectrum", "method": {"name": "harmonic phonons by finite displacements in r²SCAN", "program": "The DFT code for the forces and phonopy 4.13 for the interpolation, with our own scripts for the force constants and sums", "known_error": "In our tests of r²SCAN on insulators without moments, the highest optical frequency at Γ, without any longitudinal shift, was typically 1.3% from the measured one (91 crystals) and the entropy at 298 K 1.2% (62), with nine in ten within about 6 and 4%, but one soft polar mode was 30% too low."}, "notes": ["The force constants are from frozen waves at 4 distinct wavevectors, on a superlattice that is at least 12 Å across.", "The LO–TO splitting is from Born charges and ε∞ found by perturbation theory with r²SCAN.", "The optical frequencies at Γ are without the shift of the longitudinal modes.", "The sums over the modes are given whether or not the crystal survives to each temperature, and leave out anharmonicity and thermal expansion.", "An instability between the calculated wavevectors could be missed, as could a weak one to a uniform strain.", "The Debye temperature is that of a Debye spectrum with the same mean frequency, and can lie far from the usual one, which rests on the sound waves.", "The dispersion's lines are in the reciprocal axes of the conventional cell, and run from Γ up to the wave that doubles the primitive cell. A point with * is interpolated, which is least sure for the lowest branches, and can make a real mode imaginary. At ζ = 0 the longitudinal modes have their shift for that direction.", "Wavevectors q are in the reciprocal axes of the conventional cell.", "The values leave out spin–orbit coupling.", "The remaining notes are on the crystal's structure and ground state.", "The ground state's two gaps alone don't show whether spin–orbit coupling has inverted the bands.", "With spin–orbit coupling a gap in r²SCAN is usually too narrow, unless the bands are inverted, so it needn't be nearer the real one than the gap without."], "caution": "The crystal's structure or ground state is in some doubt; see the notes after the results.", "structure": {"cell": {"a": 6.071, "c": 12.134}, "sites": [["Sn", "8d", 0.2558, 0.25, 0.125], ["Ge", "4a", 0, 0, 0], ["Si", "4b", 0, 0, 0.5]], "relaxed_in": "r²SCAN", "starting_structure": "a calculated one from the Alexandria database"}, "values": {"has_imaginary_modes": false, "highest_frequency_cm-1": 345, "optical_frequencies_at_gamma_cm-1": [63, 63, 86, 86, 93, 94, 149, 149, 174, 207, 207, 216, 229, 231, 231, 321, 321, 337, 339, 343, 343], "highest_longitudinal_frequency_at_gamma_cm-1": 345, "frequencies_at_zone_boundary_cm-1": {"q = (1/2, 1/2, 0)": [50, 50, 51, 51, 63, 63, 88, 88, 133, 133, 165, 165, 214, 214, 222, 222, 232, 232, 327, 327, 334, 334, 344, 344], "q = (0, 0, 1)": [56, 56, 58, 58, 64, 64, 68, 68, 115, 115, 174, 174, 220, 220, 224, 224, 227, 227, 328, 328, 336, 336, 341, 341], "q = (1/2, 0, 1/2)": [59, 63, 70, 72, 73, 78, 93, 96, 115, 119, 143, 147, 206, 211, 221, 222, 228, 230, 321, 325, 331, 333, 339, 342]}, "dispersion_cm-1": {"(ζ, 0, 0)": {"ζ = 0": [0, 0, 0, 63, 63, 86, 86, 93, 94, 149, 149, 174, 207, 207, 216, 229, 231, 231, 321, 321, 337, 339, 343, 345], "ζ = 1/4*": [34, 38, 54, 70, 72, 78, 80, 94, 97, 145, 146, 164, 209, 209, 211, 226, 231, 231, 321, 322, 333, 335, 343, 344], "ζ = 1/2*": [58, 59, 67, 67, 79, 85, 90, 94, 111, 132, 133, 150, 205, 214, 216, 225, 229, 230, 321, 325, 331, 332, 339, 342], "ζ = 3/4*": [59, 64, 64, 66, 68, 73, 75, 79, 117, 118, 155, 164, 213, 221, 222, 225, 226, 227, 326, 330, 331, 335, 338, 340], "ζ = 1": [56, 56, 58, 58, 64, 64, 68, 68, 115, 115, 174, 174, 220, 220, 224, 224, 227, 227, 328, 328, 336, 336, 341, 341]}, "(ζ, ζ, 0)": {"ζ = 0": [0, 0, 0, 63, 63, 86, 86, 93, 94, 149, 149, 174, 207, 207, 216, 229, 231, 231, 321, 321, 337, 339, 343, 345], "ζ = 1/8*": [19, 26, 43, 63, 72, 80, 80, 95, 96, 148, 148, 169, 207, 208, 214, 227, 231, 232, 321, 321, 335, 337, 343, 344], "ζ = 1/4*": [38, 52, 61, 66, 68, 78, 82, 92, 94, 151, 152, 157, 208, 210, 213, 226, 231, 231, 322, 322, 334, 335, 342, 343], "ζ = 3/8*": [52, 54, 56, 62, 64, 66, 75, 95, 113, 146, 161, 161, 209, 214, 218, 225, 231, 232, 324, 325, 334, 336, 343, 344], "ζ = 1/2": [50, 50, 51, 51, 63, 63, 88, 88, 133, 133, 165, 165, 214, 214, 222, 222, 232, 232, 327, 327, 334, 334, 344, 344]}, "(0, 0, ζ)": {"ζ = 0": [0, 0, 0, 63, 63, 86, 86, 93, 94, 149, 149, 174, 207, 207, 216, 229, 231, 231, 321, 321, 337, 341, 343, 343], "ζ = 1/4*": [16, 16, 30, 64, 64, 83, 83, 88, 89, 154, 154, 170, 208, 208, 218, 229, 230, 230, 321, 321, 337, 341, 342, 342], "ζ = 1/2*": [32, 32, 59, 65, 65, 77, 77, 77, 79, 157, 163, 163, 212, 212, 221, 229, 229, 229, 323, 323, 338, 340, 340, 341], "ζ = 3/4*": [47, 47, 62, 62, 67, 67, 71, 71, 89, 138, 171, 171, 217, 217, 224, 226, 226, 228, 326, 326, 338, 338, 339, 341], "ζ = 1": [56, 56, 58, 58, 64, 64, 68, 68, 115, 115, 174, 174, 220, 220, 224, 224, 227, 227, 328, 328, 336, 336, 341, 341]}}, "density_of_states": {"bin_width_cm-1": 20, "percent_of_modes": [0, 1, 8, 16, 9, 1, 3, 9, 1, 0, 10, 15, 0, 0, 0, 0, 18, 7]}, "mean_frequency_cm-1": 184, "mean_frequency_by_element_cm-1": {"Sn": 129, "Ge": 177, "Si": 303}, "debye_temperature_of_the_mean_frequency_K": 354, "widest_gap_cm-1": 89, "branch_groups": [{"branches": 12, "range_cm-1": [0, 174], "kinetic_energy_percent": {"Sn": 79, "Ge": 15}}, {"branches": 6, "range_cm-1": [205, 232], "kinetic_energy_percent": {"Ge": 69, "Sn": 29}}, {"branches": 6, "range_cm-1": [321, 345], "kinetic_energy_percent": {"Si": 87, "Sn": 12}}], "zero_point_energy_meV_per_atom": 34.3, "vibrational_free_energy_meV_per_atom": {"50 K": 33, "100 K": 29, "200 K": 9, "298 K": -21, "600 K": -156, "1000 K": -394}, "vibrational_entropy_J_per_K_mol_atoms": {"50 K": 4.8, "100 K": 12.5, "200 K": 25.0, "298 K": 33.9, "600 K": 50.5, "1000 K": 63.1}, "isochoric_heat_capacity_J_per_K_mol_atoms": {"50 K": 7.9, "100 K": 14.7, "200 K": 21.0, "298 K": 23.0, "600 K": 24.4, "1000 K": 24.8}, "isochoric_specific_heat_at_298_K_J_per_g_K": 0.272, "mean_on_site_force_constant_N_per_m": {"Sn": 157, "Ge": 155, "Si": 163}, "rms_displacement_along_one_axis_at_298_K_Å": {"Sn": 0.097, "Ge": 0.098, "Si": 0.097}, "rms_displacement_along_one_axis_at_0_K_Å": {"Sn": 0.039, "Ge": 0.042, "Si": 0.051}, "rms_displacement_by_axis_at_298_K_Å": {"Sn": {"c": 0.096, "perpendicular to c": 0.098}, "Ge": {"c": 0.097, "perpendicular to c": 0.098}, "Si": {"c": 0.095, "perpendicular to c": 0.097}}}, "ground_state": {"method": "r²SCAN", "program": "dft", "energy_above_hull_meV_per_atom": 91, "magnetic_order": "none"}, "notes_on_the_results": {"notes": ["The zone's boundary is listed only where a wave doubles the cell. The softest mode there has 69% of its kinetic energy on Sn and 26% on Ge. Ge moves furthest.", "The remaining notes are on the crystal's structure and ground state.", "In r²SCAN, a gap as narrow as this crystal's is often half the real one, or less."]}, "run_times": {"this_property": ["r²SCAN single point (8 atoms, 256 k-points): 23 s on 4 vCPUs (AMD EPYC).", "r²SCAN single point, 30 runs: from 14 s (8 atoms, 256 k-points) to 38 s (16 atoms, 128 k-points) on 16 vCPUs (AMD EPYC), summing to 14 min.", "r²SCAN DFPT permittivity and Born charges with their ground state (8 atoms, 200 k-points, further k-points of its own for the field's response): 2.3 min on 16 vCPUs (AMD EPYC).", "phonopy, phonon spectrum and thermal properties from given force constants (8 atoms): 2 s on 4 vCPUs (AMD EPYC).", "phonopy, phonon density of states from given force constants (8 atoms): 2 s on 4 vCPUs (AMD EPYC).", "phonopy, phonon dispersion from given force constants (8 atoms): 2 s on 4 vCPUs (AMD EPYC).", "Together these used 4.5 vCPU-hours."]}}